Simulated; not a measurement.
{"formula": "AuSn3P", "space_group": "P2_1/m", "property": "Bader charges", "method": {"name": "r²SCAN+rVV10, with Bader's analysis of the density", "program": "our DFT code", "known_error": "In our tests on over 100 crystals, our DFT code's and VASP's mean charges of an element differed by 0.01 e in the median, and by about 0.3 e at most, in perchlorates, where our DFT code's match a calculation with all the electrons."}, "notes": ["Sites are numbered by element in the order of the structure's list, and are given only where an element's atoms differ by 0.05 e or more.", "A Bader charge is not an oxidation state: in a salt it's usually smaller, and in an alloy it also counts how the atoms share the space.", "Our own script averages the atoms' charges, and gives any maximum of the density on a bond between two like atoms of a non-metal or metalloid to those atoms.", "Electrons between the atoms, as in an electride, count as an atom's unless the density has a maximum there.", "The values leave out spin–orbit coupling."], "structure": {"cell": {"a": 7.587, "b": 4.012, "c": 8.828, "beta": 111.71}, "sites": [["Au", "2e", 0.0735, 0.25, 0.3151], ["Sn", "2e", 0.1716, 0.25, 0.6765], ["Sn", "2e", 0.2201, 0.25, 0.0539], ["Sn", "2e", 0.6501, 0.25, 0.5957], ["P", "2e", 0.5413, 0.25, 0.838]], "relaxed_in": "r²SCAN+rVV10", "starting_structure": "a calculated one from the Alexandria database"}, "values": {"mean_charges_e": {"Au": -0.86, "Sn": 0.59, "P": -0.9}, "charges_of_unlike_sites_e": {"Sn1": 0.65, "Sn2": 0.61, "Sn3": 0.5}, "mean_basin_volumes_Å3": {"Au": 26.1, "Sn": 24.1, "P": 26.4}}, "ground_state": {"method": "r²SCAN+rVV10", "program": "our DFT code", "energy_above_hull_meV_per_atom": 92, "magnetic_order": "none"}, "run_times": {"this_property": ["Our DFT code, r²SCAN+rVV10 single point with Bader charges (10 atoms, 360 k-points): 19 s on 16 vCPUs (AMD EPYC)."]}}